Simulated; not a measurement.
{"formula": "TiRhPtAu", "space_group": "I-4m2", "property": "orbital make-up of the electronic states", "method": {"name": "r²SCAN, with Löwdin's projections of the states", "program": "our DFT code", "known_error": "In our tests on 61 crystals, our DFT code and VASP agreed within 0.05 eV on a centre and 1 point on a share nine times in ten, but another choice of orbitals often changes a share by 10 to 60% of itself, and typically moves a centre by 0.1 eV, or by 0.3 for an early metal's d and 0.7 for a metal's p."}, "notes": ["Our DFT code projects the states on free atoms' orbitals, made orthogonal by Löwdin's method, and our own script averages over energy, so counts and shares are approximate.", "A shell's centre is the mean energy of the middle 80% of its filled states, over all its element's atoms, and its marks are the means around their 10% and 90% points. Its count includes its share of the bonds, so a formally empty shell has one too.", "Energies are from the Fermi level, and states are counted down to −12 eV, or −17 for Ti 3d. A shell may have gaps between its marks, so its centre is a mean and needn't be a level. Weight in a distant band can pull a mark far out, and the centre too.", "Densities of states are of both spins, and are converged to about 5%, except beside narrow peaks and in dips. Those at the Fermi level are averaged over about 0.1 eV, so beside a steep edge they take in its tail.", "The rest of the states lies in shells that aren't named, such as most elements' outer s, or in no orbital, as between the atoms. Most metals' empty p shells aren't projected on, so their neighbours' counts and shares take in part of that weight.", "These states are calculated without spin–orbit coupling, which would split Au 5d and Pt 5d."], "values": {"filled_shells": {"Ti 3d": {"electrons_per_atom": 2.7, "centre_eV": -2.34, "lower_mark_eV": -5.8, "upper_mark_eV": -0.5}, "Rh 4d": {"electrons_per_atom": 8.4, "centre_eV": -2.23, "lower_mark_eV": -5.1, "upper_mark_eV": -0.7}, "Pt 5d": {"electrons_per_atom": 9.0, "centre_eV": -3.44, "lower_mark_eV": -5.9, "upper_mark_eV": -1.2}, "Au 5d": {"electrons_per_atom": 9.6, "centre_eV": -5.04, "lower_mark_eV": -6.3, "upper_mark_eV": -2.0}}, "states_at_the_fermi_level_per_eV_per_atom": 0.49, "mean_states_per_eV_per_atom_in_ranges_from_the_fermi_level": {"−1.5 to 0 eV": 1.15, "−0.3 to 0 eV": 0.44, "0 to 0.3 eV": 0.48, "0 to 1.5 eV": 0.59}, "shares_at_the_fermi_level_percent": {"Ti 3d": 34, "Rh 4d": 26, "Pt 5d": 13, "Au 5d": 6, "the rest": 21}, "states_at_the_fermi_level_per_eV_per_atom_of_its_element": {"Ti 3d": 0.66, "Rh 4d": 0.51, "Pt 5d": 0.25, "Au 5d": 0.13}}, "structure": {"cell": {"a": 3.994, "c": 7.653}, "sites": [["Ti", "2a", 0, 0, 0], ["Rh", "2c", 0, 0.5, 0.25], ["Pt", "2d", 0, 0.5, 0.75], ["Au", "2b", 0, 0, 0.5]], "relaxed_in": "r²SCAN", "starting_structure": "a calculated one from the Alexandria database"}, "ground_state": {"method": "r²SCAN", "program": "our DFT code", "energy_above_hull_meV_per_atom": 58, "magnetic_order": "none"}, "notes_on_the_results": {"notes": ["Within 1.5 eV of the Fermi level the density of states, per eV and atom and averaged over about 0.1 eV, is highest (1.62) at −0.90 eV. Within 1.5 eV of the Fermi level it is lowest (0.41) at +0.65 eV."]}, "run_times": {"this_property": ["Our DFT code, r²SCAN single point with density of states (4 atoms, 10×10×10 k-mesh, 19×19×19 k-mesh for the density of states): 48 s on 4 vCPUs (AMD EPYC)."]}}